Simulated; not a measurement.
{"formula": "KNaMoS4", "space_group": "P2_1/m", "property": "refractive index and optical absorption", "method": {"name": "r²SCAN+rVV10 by independent particles, moved to HSE06's gap, without excitons, local fields, phonons or spin–orbit coupling", "program": "dft", "known_error": "In our tests on 54 crystals with direct gaps over 1.2 eV, it missed the refractive index measured below the gap by 3% on average, while Abbe numbers were about a quarter too high, and absorption near the edge was often only half the measured."}, "notes": ["The onsets share the error of HSE06's gap. In our tests on 150 semiconductors to which it gave 1 to 4 eV, HSE06 missed the measured gap by 0.3 eV on average, and was up to about 1 eV too narrow in ionic ones.", "The remaining notes are on the crystal's structure and ground state.", "The gap in r²SCAN+rVV10 is typically 20 to 30% too narrow, by our tests."], "values": {"refractive_index_at_long_wavelengths": 2.4, "electronic_permittivity": 5.75, "refractive_index_at_589_nm": 2.77, "refractive_index_at_589_nm_by_polarisation": {"at 44° from c": 2.72, "at 26° from a": 2.73, "along b": 2.87}, "birefringence_at_long_wavelengths": 0.052, "birefringence_at_589_nm": 0.156, "abbe_number": null, "onset_of_direct_absorption_at_1_per_μm_eV": 2.39, "onset_above_band_gap_eV": 0.31, "onset_of_direct_absorption_at_10_per_μm_eV": 2.56, "direct_absorption_at_589_nm_per_μm": 0, "efficiency_of_an_ideal_solar_cell_0.5_μm_thick_by_direct_absorption_percent": 12.7}, "structure": {"cell": {"a": 6.575, "b": 6.805, "c": 8.565, "beta": 108}, "sites": [["K", "2e", 0.2241, 0.25, 0.4297], ["Na", "2e", 0.2705, 0.25, 0.9516], ["Mo", "2e", 0.7088, 0.25, 0.8115], ["S", "2e", 0.8992, 0.25, 0.069], ["S", "2e", 0.9091, 0.25, 0.6481], ["S", "4f", 0.5044, 0.0054, 0.2383]], "relaxed_in": "r²SCAN+rVV10", "starting_structure": "a calculated one from the Alexandria database"}, "ground_state": {"method": "r²SCAN+rVV10", "program": "dft", "energy_above_hull_meV_per_atom": 30, "magnetic_order": "none"}, "notes_on_the_results": {"notes": ["Every transition is moved up by 0.56 eV, which makes the least direct gap 2.12 eV, as in HSE06. The band gap in HSE06 is 2.08 eV, and without phonons nothing is absorbed between the two.", "The transition across r²SCAN+rVV10's least direct gap, at Γ, is forbidden or nearly so: its Kane energy 2|p|²/m is under 0.01 eV. The first transition at that point whose mean Kane energy is 1 eV or more lies 0.28 eV higher.", "Some polarisation reaches 1 per μm at 2.37 eV, and at 2.61 eV all of them do, a spread of 0.24 eV. The first polarisation lies along b and the last nearly perpendicular to the bc plane, 90° apart.", "Up to 9 eV, the mean ε₂, smoothed by 0.1 eV, has peaks of 8.3 at 3.1 eV, 7.8 at 4.5 eV, 5.1 at 5.5 eV and 4.6 at 6.4 eV.", "The mean index rises by 0.6271 from 656 to 486 nm, for an Abbe number of 2.8, which doesn't count, since the crystal absorbs at or near those wavelengths.", "Sunlight (AM1.5G) offers 12.9 mA/cm² above the band gap of 2.08 eV, of which a film 500 nm thick on a mirror, with no reflection at its front, absorbs 7.8. With only the radiative loss of a perfect absorber with that gap, a film's efficiency would be 12.7%."]}, "run_times": {"this_property": ["HSE06 single point with band energies (14 atoms, 24 k-points, bands at 5 k-points): 23 s on 16 vCPUs (Intel Xeon).", "r²SCAN+rVV10 single point with independent-particle optics (14 atoms, 48 k-points, 24-point k-mesh for the optics, 132 bands, k·p interpolation between the k-points): 1.8 min on 4 vCPUs (Intel Xeon).", "r²SCAN+rVV10 single point with independent-particle optics (14 atoms, 48 k-points, 1 k-point for the optics, 36 empty bands): 52 s on 4 vCPUs (Intel Xeon).", "Together these used 17 vCPU-minutes."]}}